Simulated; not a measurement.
{"formula": "C7H13NO4", "space_group": "Pc", "property": "orbital make-up of the electronic states", "method": {"name": "r²SCAN+rVV10, with Löwdin's projections of the states", "program": "our DFT code", "known_error": "In our tests on 61 crystals, our DFT code and VASP agreed within 0.05 eV on a centre and 1 point on a share nine times in ten, but another choice of orbitals often changes a share by 10 to 60% of itself, and typically moves a centre by 0.1 eV, or by 0.3 for an early metal's d and 0.7 for a metal's p."}, "notes": ["Our DFT code projects the states on free atoms' orbitals, made orthogonal by Löwdin's method, and our own script averages over energy, so counts and shares are approximate.", "A shell's centre is the mean energy of the middle 80% of its filled states, over all its element's atoms, and its marks are the means around their 10% and 90% points. Its count includes its share of the bonds, so a formally empty shell has one too.", "What a shell has below the lowest energy that is counted, as in the 2s bands of N, O and F, is left out, so its count can be short.", "Energies are from the valence-band top, and states are counted down to −12 eV. A shell may have gaps between its marks, so its centre is a mean and needn't be a level. Weight in a distant band can pull a mark far out, and the centre too.", "The shares of the highest filled and the lowest empty state are means over any states that are degenerate with them. Those within 0.3 eV can differ, since a flatter band nearby can outweigh that state.", "The rest of the states lies in shells that aren't named, such as most elements' outer s, or in no orbital, as between the atoms.", "The remaining notes are on the crystal's structure and ground state.", "In a crystal of molecules, the gap in r²SCAN+rVV10 was typically 35 to 45% narrower than by G₀W₀ in our tests."], "structure": {"cell": {"a": 7.155, "b": 6.902, "c": 8.997, "beta": 118.18}, "sites": [["C", "2a", 0, 0.0335, 0], ["C", "2a", 0.1093, 0.226, 0.0779], ["C", "2a", 0.2724, 0.201, 0.5507], ["C", "2a", 0.3072, 0.2677, 0.0593], ["C", "2a", 0.4588, 0.0966, 0.1122], ["C", "2a", 0.7065, 0.3828, 0.5109], ["C", "2a", 0.8528, 0.4489, 0.0897], ["H", "2a", 0.1581, 0.2148, 0.2123], ["H", "2a", 0.1927, 0.3016, 0.4457], ["H", "2a", 0.2082, 0.2184, 0.8172], ["H", "2a", 0.3915, 0.2751, 0.6641], ["H", "2a", 0.3905, 0.3897, 0.142], ["H", "2a", 0.5, 0.0502, 0.2406], ["H", "2a", 0.6028, 0.1392, 0.1076], ["H", "2a", 0.5435, 0.435, 0.4609], ["H", "2a", 0.7276, 0.3161, 0.4103], ["H", "2a", 0.7335, 0.2761, 0.6085], ["H", "2a", 0.8502, 0.0265, 0.0046], ["H", "2a", 0.9428, 0.4568, 0.9056], ["H", "2a", 0.966, 0.0171, 0.8683], ["O", "2a", 0.127, 0.1228, 0.6004], ["O", "2a", 0.2542, 0.3291, 0.8936], ["O", "2a", 0.3647, 0.0595, 0.4954], ["O", "2a", 0.8679, 0.3701, 0.219], ["N", "2a", 0.9615, 0.3861, 0.0116]], "relaxed_in": "r²SCAN+rVV10", "starting_structure": "a measured one from the Crystallography Open Database"}, "values": {"filled_shells": {"C 2p": {"electrons_per_atom": 2.6, "centre_eV": -5.08, "lower_mark_eV": -8.3, "upper_mark_eV": -1.9}, "H 1s": {"electrons_per_atom": 0.6, "centre_eV": -4.98, "lower_mark_eV": -9.1, "upper_mark_eV": -1.8}, "O 2p": {"electrons_per_atom": 4.5, "centre_eV": -3.16, "lower_mark_eV": -7.5, "upper_mark_eV": -0.3}, "N 2p": {"electrons_per_atom": 3.8, "centre_eV": -4.85, "lower_mark_eV": -9.3, "upper_mark_eV": -0.2}}, "shares_within_0.3_eV_of_the_valence_band_top_percent": {"O 2p": 58, "N 2p": 19, "C 2p": 16, "H 1s": 4, "the rest": 3}, "shares_within_0.3_eV_of_the_conduction_band_bottom_percent": {"C 2p": 47, "O 2p": 16, "H 1s": 13, "N 2p": 13, "the rest": 10}, "shares_of_the_highest_filled_state_percent": {"O 2p": 55, "N 2p": 22, "C 2p": 16, "H 1s": 5, "the rest": 3}, "shares_of_the_lowest_empty_state_percent": {"C 2p": 40, "H 1s": 20, "O 2p": 14, "N 2p": 11, "the rest": 16}}, "ground_state": {"method": "r²SCAN+rVV10", "program": "our DFT code", "energy_above_hull_meV_per_atom": 185, "magnetic_order": "none"}, "notes_on_the_results": {"notes": ["The remaining notes are on the crystal's structure and ground state.", "Its volume ends 8% smaller than in the measured structure from which it began. The calculation leaves out thermal and zero-point expansion."]}, "run_times": {"this_property": ["Our DFT code, r²SCAN+rVV10 single point with density of states (50 atoms, 4×4×4 k-mesh, 504-point k-mesh for the density of states): 2.6 min on 16 vCPUs (Intel Xeon)."]}}